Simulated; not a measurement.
{"material": "amorphous SiO₂/largely crystalline HfO₂ with an oxide layer of 75% Ac and 25% Lu", "family": "dipole layers between amorphous silica and largely crystalline hafnia", "design": {"dopant": "Ac", "codopant": "Lu", "share": 25}, "added_cations_1e14_per_cm2": {"Ac": 5.44, "Lu": 1.81}, "method": "Learned potentials made this structure. NEP89 quenched the two films, and PET-MAD relaxed them, and then, with every mass set to 25 u, melted the middle of the stack at 5000 K, held it at 3200 K for 4.5 ps, cooled it to 1400 K in 9 ps and then to 100 K, and relaxed it. r²SCAN at 500 eV (PAW, Γ point, dipole correction) then relaxed it for up to 12 steps, towards 0.12 eV/Å. Atoms tagged 0 stayed where the potentials put them, and those tagged 2 moved as one body. The undoped stacks' and crystalline oxides' values were calculated beforehand in the DFT code, with the same PAW files. A threshold shift is the vacuum step of a blank, which is the same stack with a layer of HfO₂, less this stack's.", "check_against_measurements": "This method missed its check: for six elements, differences between mean shifts were 0.32 V off, where 0.25 was allowed and predicting no change gives 0.44. That supports a large change's direction, and not its size. The other quantities are unchecked. No measured shift was compared for Ac. No measured shift was compared for Lu.", "limits": "There is no silicon channel, gate metal or fixed charge, and the layer was put at the interface by hand. The potentials have no explicit long-range electrostatics. PET-MAD's energies favour large dipoles more than r²SCAN's do, so it probably exaggerates differences between layers. The slab's free faces can set its gap. The melt's height is fixed by an assumed volume for each oxide, which the added thickness mostly repeats.", "note": "This is one small glass. Its step scatters from glass to glass by 0.6 to 1.2 V, depending on the layer, so only the mean of many is a prediction. A state's shares are as the DFT code divides it among the atoms, and another division would give other shares.", "zero_of_the_shifts": "The blank only adds HfO₂ to HfO₂, which should shift nothing, yet its vacuum step lies 0.26 ± 0.05 V from that of the stack with no layer, for an unknown cause. So the zero of these shifts is unsure by about that much, and those from the blank were mostly more negative than the measured ones.", "threshold_shift_of_all_cells_V": {"mean": -0.499, "standard_error": 0.071, "cells": 128, "mean_from_the_stack_with_no_layer": -0.234}, "r2SCAN": {"vacuum_step_hafnia_less_silica_eV": -2.124, "slab_gap_eV": 3.284, "highest_filled_state_shares": {"Si": 0.02, "O": 0.93, "Hf": 0.0, "Ac": 0.05, "Lu": 0.0}, "lowest_empty_state_shares": {"Si": 0.0, "O": 0.45, "Hf": 0.55, "Ac": 0.0, "Lu": 0.0}, "threshold_shift_V": 0.341, "largest_force_left_eV_per_angstrom": 0.119, "dopants": {"Ac": {"effective_coordination_number": 5.84, "oxygen_bond_angstrom": 2.532, "share_of_its_oxygens_on_Si": 0.63, "share_of_its_oxygens_on_Hf": 0.41}, "Lu": {"effective_coordination_number": 4.63, "oxygen_bond_angstrom": 2.165, "share_of_its_oxygens_on_Si": 0.3, "share_of_its_oxygens_on_Hf": 0.7}}, "Si_O_Si_bridges": 41, "oxygens_on_one_Si": 14, "O_O_bonds": 0}, "structure_from_the_learned_potentials": {"cell_angstrom": [10.5, 10.5, 30.0], "elements": "Si Si Si O O Si O Si O O O O O Si O Si O Si O O O Si O O Si O O O O O Si Si Si O Si Si O Si O O O O Si O Si O O O O O Si Si O O O Si Si O O O Si O O Si O O O O O O O O O O Hf O Hf Hf Hf O O Hf O O O O O O Hf Hf O Hf Hf O O Hf Hf O O Hf Hf Hf O O O Hf O Hf O Hf Hf O O O O O Hf O O Hf O O O O O O O O O O Hf O O O O O Hf O O Hf O O O Hf Ac Ac Ac O O Lu O O O O Ac O O O O O Ac Lu O Ac", "tags": "01111111100001010101110111110010001100111110011111000000000100001001011121112222112112211221212212122121211122121112112211112121121122212122222111111111111111111111", "positions_angstrom": [[6.223, 4.49, 6.644], [5.962, 4.301, 9.717], [8.359, 2.71, 10.492], [4.438, 0.93, 10.518], [8.948, 7.252, 13.366], [0.585, 5.743, 11.007], [0.814, 5.085, 9.53], [8.27, 6.164, 12.284], [9.568, 5.524, 11.53], [4.187, 0.811, 5.994], [7.568, 8.087, 6.096], [6.368, 3.982, 8.172], [7.666, 4.291, 5.896], [0.581, 3.028, 15.297], [9.73, 7.758, 7.577], [5.073, 0.657, 13.56], [4.166, 2.169, 8.188], [7.873, 0.436, 12.352], [9.373, 4.705, 7.831], [0.625, 9.891, 11.443], [4.728, 2.07, 12.795], [4.093, 8.563, 11.91], [4.89, 8.663, 6.449], [2.927, 8.933, 10.831], [8.704, 7.34, 15.032], [7.427, 5.156, 13.21], [7.532, 6.975, 11.041], [5.351, 8.284, 10.937], [3.679, 10.112, 8.287], [10.27, 10.38, 7.304], [7.485, 0.15, 9.38], [9.988, 9.17, 8.318], [6.169, 7.696, 6.904], [6.127, 0.39, 8.469], [6.258, 7.274, 10.07], [4.054, 2.302, 11.309], [9.416, 6.224, 5.547], [9.2, 7.764, 6.042], [9.866, 3.178, 10.192], [2.515, 2.538, 11.506], [1.978, 2.836, 14.497], [0.815, 7.371, 10.928], [1.363, 8.86, 10.482], [8.571, 9.499, 8.995], [10.389, 3.931, 8.843], [5.522, 5.84, 9.869], [7.257, 10.337, 10.972], [7.33, 3.93, 10.507], [1.58, 5.222, 12.133], [6.667, 0.404, 13.431], [9.216, 4.729, 6.201], [3.746, 9.859, 6.667], [6.428, 7.874, 8.528], [5.076, 3.48, 6.039], [2.205, 9.547, 6.127], [0.645, 10.102, 5.971], [0.906, 2.618, 6.302], [0.977, 9.071, 8.938], [0.717, 1.18, 5.499], [4.79, 3.522, 10.529], [3.995, 2.358, 6.568], [5.842, 6.102, 6.606], [2.51, 2.918, 6.176], [4.596, 0.791, 8.95], [3.585, 7.348, 12.825], [0.59, 2.769, 7.922], [10.373, 3.712, 5.625], [4.333, 9.87, 12.904], [10.183, 8.895, 5.276], [7.493, 8.292, 15.402], [8.378, 1.968, 11.938], [9.882, 3.378, 14.288], [9.724, 4.748, 22.902], [4.409, 8.186, 19.644], [8.254, 4.698, 18.821], [1.974, 8.674, 17.407], [0.975, 0.613, 23.195], [6.224, 8.521, 24.292], [2.72, 3.275, 24.294], [6.224, 9.995, 22.903], [4.515, 3.517, 20.136], [10.293, 3.335, 20.987], [6.223, 2.023, 22.709], [1.89, 3.282, 20.495], [1.645, 6.782, 19.517], [4.472, 1.978, 24.667], [0.974, 1.983, 24.667], [4.857, 0.981, 20.752], [6.448, 2.484, 20.652], [9.724, 3.277, 24.294], [2.725, 9.998, 22.908], [10.09, 7.0, 20.457], [6.221, 3.274, 24.294], [8.644, 3.651, 17.24], [0.974, 7.231, 24.668], [9.727, 8.526, 24.296], [5.382, 9.954, 19.478], [2.724, 2.025, 22.709], [5.957, 0.134, 17.744], [4.473, 0.611, 23.194], [4.471, 5.86, 23.187], [10.263, 2.302, 17.952], [6.227, 7.272, 22.705], [4.462, 5.966, 21.096], [7.97, 1.978, 24.665], [2.301, 8.67, 19.271], [0.158, 1.548, 15.965], [3.159, 1.963, 19.539], [7.975, 7.228, 24.661], [0.973, 5.865, 23.191], [6.174, 7.015, 20.491], [0.97, 4.425, 24.721], [6.55, 2.83, 18.642], [10.208, 4.035, 19.149], [4.073, 2.364, 17.766], [4.472, 4.42, 24.715], [4.984, 4.287, 18.162], [0.724, 5.429, 21.186], [9.73, 2.027, 22.71], [2.724, 8.524, 24.294], [7.632, 0.858, 20.971], [1.616, 1.65, 18.237], [8.111, 1.639, 9.317], [8.169, 3.625, 20.654], [7.972, 4.421, 24.716], [8.073, 6.313, 21.026], [9.726, 9.998, 22.907], [6.996, 8.797, 19.966], [10.1, 8.145, 15.497], [6.223, 4.745, 22.902], [2.743, 5.153, 20.329], [1.965, 6.247, 14.927], [4.475, 7.226, 24.661], [2.722, 7.275, 22.707], [9.734, 7.277, 22.708], [3.287, 10.441, 19.165], [7.972, 5.86, 23.19], [9.332, 6.474, 18.725], [2.72, 4.748, 22.906], [7.973, 0.61, 23.194], [4.476, 9.668, 24.719], [7.972, 9.67, 24.72], [0.976, 9.674, 24.724], [5.866, 1.872, 16.678], [8.604, 10.372, 15.623], [2.456, 0.422, 16.254], [0.797, 6.245, 16.96], [9.114, 0.596, 17.936], [10.267, 1.568, 20.118], [7.974, 4.068, 15.049], [5.669, 3.954, 16.303], [6.357, 5.661, 18.925], [9.122, 10.394, 13.183], [0.266, 8.895, 20.109], [3.26, 4.948, 13.597], [7.413, 1.962, 15.521], [4.737, 0.912, 15.141], [3.204, 5.118, 18.386], [1.554, 10.313, 14.197], [0.773, 3.86, 16.659], [0.695, 1.474, 12.598], [9.071, 10.325, 19.827], [8.853, 5.904, 15.745], [1.066, 8.12, 13.539]]}, "structure_after_r2SCAN": {"cell_angstrom": [10.5, 10.5, 30.0], "elements": "Si Si Si O O Si O Si O O O O O Si O Si O Si O O O Si O O Si O O O O O Si Si Si O Si Si O Si O O O O Si O Si O O O O O Si Si O O O Si Si O O O Si O O Si O O O O O O O O O O Hf O Hf Hf Hf O O Hf O O O O O O Hf Hf O Hf Hf O O Hf Hf O O Hf Hf Hf O O O Hf O Hf O Hf Hf O O O O O Hf O O Hf O O O O O O O O O O Hf O O O O O Hf O O Hf O O O Hf Ac Ac Ac O O Lu O O O O Ac O O O O O Ac Lu O Ac", "tags": "01111111100001010101110111110010001100111110011111000000000100001001011121112222112112211221212212122121211122121112112211112121121122212122222111111111111111111111", "positions_angstrom": [[6.223, 4.49, 6.644], [5.981, 4.336, 9.711], [8.343, 2.718, 10.477], [4.424, 0.957, 10.512], [8.839, 7.279, 13.358], [0.568, 5.791, 11.02], [0.793, 5.093, 9.548], [8.234, 6.234, 12.206], [9.541, 5.552, 11.518], [4.187, 0.811, 5.994], [7.568, 8.087, 6.096], [6.368, 3.982, 8.172], [7.666, 4.291, 5.896], [0.403, 3.276, 15.207], [9.73, 7.758, 7.577], [5.042, 0.75, 13.552], [4.166, 2.169, 8.188], [7.831, 0.446, 12.342], [9.373, 4.705, 7.831], [0.644, 9.974, 11.403], [4.805, 2.157, 12.749], [4.079, 8.63, 11.931], [4.89, 8.663, 6.449], [2.915, 8.914, 10.826], [8.467, 7.482, 14.99], [7.285, 5.243, 13.039], [7.58, 7.072, 10.952], [5.341, 8.303, 10.965], [3.679, 10.112, 8.287], [10.27, 10.38, 7.304], [7.482, 0.151, 9.377], [9.988, 9.17, 8.318], [6.169, 7.696, 6.904], [6.127, 0.39, 8.469], [6.243, 7.314, 10.069], [4.068, 2.35, 11.292], [9.416, 6.224, 5.547], [9.2, 7.764, 6.042], [9.863, 3.158, 10.184], [2.541, 2.602, 11.521], [1.851, 2.997, 14.549], [0.733, 7.429, 10.918], [1.352, 8.892, 10.483], [8.571, 9.499, 8.995], [10.389, 3.931, 8.843], [5.535, 5.867, 9.884], [7.232, 10.342, 10.963], [7.365, 3.974, 10.471], [1.569, 5.333, 12.157], [6.636, 0.43, 13.447], [9.216, 4.729, 6.201], [3.746, 9.859, 6.667], [6.428, 7.874, 8.528], [5.076, 3.48, 6.039], [2.205, 9.547, 6.127], [0.645, 10.102, 5.971], [0.906, 2.618, 6.302], [0.977, 9.071, 8.938], [0.717, 1.18, 5.499], [4.82, 3.531, 10.48], [3.995, 2.358, 6.568], [5.842, 6.102, 6.606], [2.51, 2.918, 6.176], [4.596, 0.791, 8.95], [3.588, 7.462, 12.9], [0.59, 2.769, 7.922], [10.373, 3.712, 5.625], [4.296, 9.985, 12.868], [10.183, 8.895, 5.276], [7.261, 8.469, 15.267], [8.306, 1.988, 11.926], [9.779, 3.614, 14.111], [9.309, 5.419, 22.786], [4.127, 8.711, 19.556], [7.894, 5.106, 18.476], [1.686, 9.12, 17.389], [0.56, 1.284, 23.079], [5.809, 9.192, 24.176], [2.305, 3.945, 24.178], [5.809, 10.666, 22.787], [4.141, 4.085, 20.014], [9.886, 3.9, 20.788], [5.808, 2.693, 22.594], [1.494, 3.82, 20.347], [1.343, 7.279, 19.463], [4.057, 2.649, 24.551], [0.559, 2.654, 24.551], [4.472, 1.599, 20.728], [6.048, 3.12, 20.524], [9.309, 3.947, 24.179], [2.31, 10.669, 22.793], [9.653, 7.502, 20.316], [5.806, 3.944, 24.178], [8.287, 3.809, 17.087], [0.559, 7.902, 24.552], [9.312, 9.196, 24.18], [5.055, 10.509, 19.519], [2.309, 2.696, 22.593], [5.62, 0.659, 17.803], [4.059, 1.282, 23.078], [4.056, 6.53, 23.072], [9.938, 2.644, 17.821], [5.812, 7.942, 22.589], [4.086, 6.534, 20.993], [7.555, 2.649, 24.55], [1.94, 9.17, 19.237], [-0.111, 1.822, 15.888], [2.792, 2.464, 19.431], [7.56, 7.899, 24.545], [0.558, 6.535, 23.076], [5.797, 7.526, 20.287], [0.555, 5.096, 24.605], [6.194, 3.416, 18.511], [9.833, 4.493, 18.921], [3.76, 2.806, 17.694], [4.057, 5.09, 24.6], [4.602, 4.75, 17.968], [0.31, 5.962, 21.072], [9.315, 2.698, 22.595], [2.31, 9.194, 24.178], [7.209, 1.473, 20.87], [1.293, 2.037, 18.188], [8.103, 1.642, 9.306], [7.788, 4.238, 20.45], [7.557, 5.091, 24.601], [7.673, 6.922, 20.963], [9.311, 10.668, 22.792], [6.698, 9.338, 19.906], [9.853, 8.264, 15.483], [5.808, 5.416, 22.786], [2.391, 5.655, 20.227], [1.856, 6.474, 14.983], [4.06, 7.897, 24.545], [2.308, 7.946, 22.592], [9.32, 7.948, 22.592], [2.944, 10.926, 19.242], [7.558, 6.531, 23.074], [8.96, 6.913, 18.612], [2.306, 5.418, 22.79], [7.559, 1.28, 23.078], [4.061, 10.339, 24.603], [7.557, 10.34, 24.604], [0.561, 10.344, 24.608], [5.625, 2.284, 16.565], [8.402, 10.539, 15.568], [2.282, 0.782, 16.176], [0.614, 6.561, 16.958], [8.796, 0.928, 17.884], [9.878, 2.07, 20.063], [7.866, 4.211, 14.835], [5.24, 4.309, 16.109], [5.994, 6.152, 18.749], [9.088, 10.414, 13.159], [-0.138, 9.378, 20.003], [3.257, 5.133, 13.697], [7.136, 2.212, 15.388], [4.625, 1.08, 15.105], [2.819, 5.57, 18.268], [1.439, 10.479, 14.19], [0.444, 4.16, 16.543], [0.626, 1.606, 12.529], [8.66, 10.805, 19.807], [8.449, 6.066, 15.779], [0.938, 8.259, 13.522]]}, "run_times": ["melt and quench of 2 cells with the learned potential PET-MAD, 64 runs (164 atoms): 3,224 to 7,169 s each on 4 vCPUs (AMD EPYC, Intel Xeon).", "r²SCAN relaxation, 128 runs (164 atoms): 343 to 2,541 s each on 16 vCPUs (AMD EPYC, Intel Xeon).", "HSE06 single point, 4 runs (164 atoms): 760 to 2,092 s each on 16 vCPUs (AMD EPYC, Intel Xeon)."]}